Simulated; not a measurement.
{"material": "Al₃Sc(111) on AlF₃(01−12) (rhombohedral trifluoride structure)", "family": "metal films on oxides and halides", "design": {"metal": "Al3Sc(111)", "substrate": "AlF3(01-12)"}, "interface": "Al₃Sc(111) on AlF₃(01−12) (rhombohedral trifluoride structure)", "metal_structure": "L1₂", "model": "A clean film on a clean face, at 0 K. It is strained to a common cell with at least six of its atoms to a layer, and never to a smaller one or a multiple of that, even where the two lattices match, so it usually meets the face at many different sites. The work of adhesion is the work to part them, or twice the metal's surface energy if that is less. The contact angle follows from it by the Young–Dupré equation.", "method": "r²SCAN+rVV10 with PAW at 450 eV, in the DFT code. The learned potential PET-MAD searched for the face's reconstruction and the film's placing, and DFT relaxed the lowest that it found, with the ceramic's lower half held and the film's outer layers rigid. There is no dipole correction. Each material's crystal and surface energy, and an insulator's band edges, were calculated once beforehand, and aren't among this design's timed runs.", "check_against_measurements": {"summary": "The work of adhesion was compared with published wetting, mostly read at second hand (Harding 1970, Ogino 1973, Li 1992, Gladkikh 2015, and others). Nearly all is of liquid drops, whose works were divided by 0.78, the median ratio of the liquids' measured tensions to the calculated surface energies. On 46 pairs, changes were 0.73 J/m² off, against 0.84 for predicting none, but changes of substrate alone were no better than predicting none, and Fe, Co and Ni on silica came out about 1 J/m² too low. So the least change is supported only for a change of metal. A single contact angle, fitted to all pairs, does better, at 0.60. Pairs that reacted in the laboratory were left out, though some are allowed here, such as Ti on MgO. The angle was not scored, and the height and the barrier are unchecked. Three pairs that were found later, on Y₂O₃ and BaTiO₃, were missed by 0.4 to 0.6 J/m², and leave those figures nearly as they are. Only 16 of the listed crystals were compared, so the rest are unchecked, as are films of Sb, Bi and compounds.", "properties": {"work of adhesion": {"bar": "missed, with an error in a change of 0.73 J/m² where at most 0.45 was allowed, and 73% of signs right where 80% were needed", "least_change_taken_as_resolved": "0.8 J/m²"}}, "failed": {"a work of adhesion's change between two substrates": "an error in a change of 0.68 J/m², against a bar of 0.45 and 0.60 for predicting no change"}}, "warnings": ["This face is polar, so half of its outermost plane was moved to the slab's other side. A real one may be compensated otherwise.", "The film is perfectly ordered, and none of its elements is let gather at a face. Its contact angle is only formal."], "work_of_adhesion_J_per_m2": 0.58, "work_to_part_J_per_m2": 0.58, "work_to_part_before_sides_relax_J_per_m2": 0.95, "work_to_part_by_PET_MAD_J_per_m2": 0.56, "given_back_as_sides_relax_J_per_m2": {"film": 0.1, "ceramic": 0.27}, "contact_angle_degrees": 128, "metal_surface_energy_J_per_m2": 1.5, "ceramic_surface_energy_mean_of_both_faces_J_per_m2": 1.2, "first_layer_above_highest_ceramic_atom_angstrom": 1.87, "first_layer_to_nearest_ceramic_atom": {"Al–F": {"least_angstrom": 1.91, "mean_angstrom": 3.07, "film_atoms": 15, "film_atoms_near_the_least": 2, "near_means_within_angstrom": 0.35}, "Al–Al": {"least_angstrom": 3.14, "mean_angstrom": 3.87, "film_atoms": 15, "film_atoms_near_the_least": 2, "near_means_within_angstrom": 0.35}, "Sc–F": {"least_angstrom": 2.04, "mean_angstrom": 2.3, "film_atoms": 5, "film_atoms_near_the_least": 4, "near_means_within_angstrom": 0.35}, "Sc–Al": {"least_angstrom": 3.66, "mean_angstrom": 3.83, "film_atoms": 5, "film_atoms_near_the_least": 4, "near_means_within_angstrom": 0.35}}, "in_the_top_angstrom_of_a_cell_of_the_bare_face": "1 F", "area_angstrom2": 144.1, "film_principal_strains": [0.0012, -0.0013], "angle_as_laid_between_film_shortest_in_plane_bond_and_face_shortest_repeat_degrees": 0.0, "k_mesh": [3, 2, 1], "electron_barrier_with_HSE06_edges_eV": 2.33, "ceramic_HSE06_gap_on_its_mesh_eV": 10.71, "barrier_range_over_the_middle_atoms_eV": 1.38, "barrier_definition": "The bulk's HSE06 conduction edge, lined up on the electrostatic potential at the slab's middle atoms, less the slab's r²SCAN+rVV10 Fermi level. The range is the span of those atoms' line-ups. That span is between single sites of a thin, relaxed slab, and isn't the mean's error. In 173 test designs the innermost atoms alone moved the mean by at most about 0.25 eV.", "bulk_HSE06_and_r2SCAN_edges_seconds_on_16_CPUs": 45, "crystals": ["AlF₃ is indexed in R-3c, with a = 4.802 Å, c = 12.491 Å, as DFT relaxed it. It started from the Crystallography Open Database's entry 1000467, which PET-MAD relaxed first.", "Al₃Sc is indexed in Pm-3m, with a = 4.079 Å, as DFT relaxed it. It started from the Materials Project's entry mp-2121, which PET-MAD relaxed first."], "structure_relaxed_by_PET_MAD": {"cell_angstrom": [[0.0, 10.004, 0.0], [-14.405, -5.002, 0.0], [0.0, 0.0, 30.653]], "elements": ["F", "F", "F", "F", "F", "F", "F", "F", "F", "F", "F", "F", "F", "F", "F", "F", "F", "F", "Al", "Al", "Al", "Al", "Al", "Al", "Al", "Al", "Al", "Al", "Al", "Al", "F", "F", "F", "F", "F", "F", "F", "F", "F", "F", "F", "F", "F", "F", "F", "F", "F", "F", "F", "F", "F", "F", "F", "F", "F", "F", "F", "F", "F", "F", "F", "F", "F", "F", "F", "F", "Al", "Al", "Al", "Al", "Al", "Al", "Al", "Al", "Al", "Al", "Al", "Al", "F", "F", "F", "F", "F", "F", "F", "F", "F", "F", "F", "F", "F", "F", "F", "F", "F", "F", "F", "F", "F", "F", "F", "F", "F", "F", "F", "F", "F", "F", "F", "F", "F", "F", "F", "F", "Al", "Al", "Al", "Al", "Al", "Al", "Al", "Al", "Al", "Al", "Al", "Al", "F", "F", "F", "F", "F", "F", "F", "F", "F", "F", "F", "F", "F", "F", "F", "F", "F", "F", "Al", "Al", "Al", "Al", "Al", "Al", "Al", "Al", "Al", "Al", "Al", "Al", "Al", "Al", "Al", "Sc", "Sc", "Sc", "Sc", "Sc", "Al", "Al", "Al", "Al", "Al", "Al", "Al", "Al", "Al", "Al", "Al", "Al", "Al", "Al", "Al", "Sc", "Sc", "Sc", "Sc", "Sc", "Al", "Al", "Al", "Al", "Al", "Al", "Al", "Al", "Al", "Al", "Al", "Al", "Al", "Al", "Al", "Sc", "Sc", "Sc", "Sc", "Sc", "Al", "Al", "Al", "Al", "Al", "Al", "Al", "Al", "Al", "Al", "Al", "Al", "Al", "Al", "Al", "Sc", "Sc", "Sc", "Sc", "Sc"], "positions_angstrom": [[-6.719, 2.199, 5.5], [-6.719, 7.201, 5.5], [-1.917, 2.199, 5.5], [-1.917, 7.201, 5.5], [-11.52, -2.803, 5.5], [-11.52, 2.199, 5.5], [-8.314, 0.629, 6.813], [-8.314, 5.631, 6.813], [-3.512, 0.629, 6.813], [-3.512, 5.631, 6.813], [-13.115, -4.374, 6.813], [-13.115, 0.629, 6.813], [-8.71, 3.173, 6.856], [-8.71, -1.829, 6.856], [-3.908, 3.173, 6.856], [-3.908, 8.175, 6.856], [-13.511, -1.829, 6.856], [-13.511, 3.173, 6.856], [-9.601, 4.584, 7.382], [-9.601, -0.418, 7.382], [-4.8, 4.584, 7.382], [-4.8, -0.418, 7.382], [-14.403, -0.418, 7.382], [-14.403, 4.584, 7.382], [-7.235, 2.1, 7.082], [-7.235, 7.102, 7.082], [-2.433, 2.1, 7.082], [-2.433, 7.102, 7.082], [-12.036, -2.903, 7.082], [-12.036, 2.1, 7.082], [-6.246, 3.596, 7.564], [-6.246, -1.407, 7.564], [-1.445, 3.596, 7.564], [-1.445, 8.598, 7.564], [-11.048, -1.407, 7.564], [-11.048, 3.596, 7.564], [-5.834, 0.99, 7.54], [-5.834, 5.992, 7.54], [-1.032, 0.99, 7.54], [-1.032, 5.992, 7.54], [-10.636, 5.992, 7.54], [-10.636, 0.99, 7.54], [-7.662, 2.004, 8.924], [-7.662, 7.006, 8.924], [-2.861, 2.004, 8.924], [-2.861, 7.006, 8.924], [-12.464, -2.998, 8.924], [-12.464, 2.004, 8.924], [-9.056, 4.514, 9.027], [-9.056, -0.488, 9.027], [-4.255, 4.514, 9.027], [-4.255, -0.488, 9.027], [-13.858, -0.488, 9.027], [-13.858, 4.514, 9.027], [-5.759, 2.928, 10.357], [-5.759, 7.931, 10.357], [-0.957, 2.928, 10.357], [-0.957, 7.931, 10.357], [-10.56, -2.074, 10.357], [-10.56, 2.928, 10.357], [-6.245, 0.427, 10.357], [-6.245, 5.43, 10.357], [-1.443, 0.427, 10.357], [-1.443, 5.43, 10.357], [-11.046, 5.43, 10.357], [-11.046, 0.427, 10.357], [-7.202, 1.911, 10.707], [-7.202, 6.913, 10.707], [-2.401, 1.911, 10.707], [-2.401, 6.913, 10.707], [-12.004, -3.091, 10.707], [-12.004, 1.911, 10.707], [-9.603, 4.412, 10.707], [-9.603, -0.59, 10.707], [-4.802, 4.412, 10.707], [-4.802, -0.59, 10.707], [0.0, 4.412, 10.707], [0.0, 9.414, 10.707], [-8.159, 3.381, 11.117], [-8.162, -1.624, 11.116], [-3.366, 3.378, 11.119], [-3.363, 8.381, 11.119], [-12.966, -1.624, 11.118], [-12.969, 3.379, 11.115], [-8.636, 0.89, 11.113], [-8.632, 5.892, 11.113], [-3.831, 0.887, 11.119], [-3.835, 5.889, 11.116], [-13.44, -4.114, 11.114], [-13.437, 0.886, 11.116], [-5.265, 4.314, 12.515], [-5.272, -0.686, 12.499], [-0.467, 4.299, 12.514], [-0.487, 9.306, 12.507], [-10.029, -0.689, 12.523], [-10.082, 4.304, 12.506], [-6.669, 1.773, 12.429], [-6.641, 6.835, 12.418], [-1.869, 1.822, 12.444], [-1.878, 6.794, 12.448], [-11.462, -3.206, 12.432], [-11.476, 1.82, 12.444], [-8.191, 0.249, 14.113], [-8.175, 5.297, 13.811], [-3.38, 0.28, 13.971], [-3.404, 5.282, 14.034], [-12.968, 5.254, 13.885], [-12.981, 0.278, 13.963], [-8.662, 2.67, 13.862], [-8.664, -2.299, 14.039], [-3.847, 2.717, 13.984], [-3.839, 7.722, 13.946], [-13.475, -2.332, 13.953], [-13.448, 2.704, 13.927], [-9.577, 4.216, 14.259], [-9.677, -0.792, 14.299], [-4.856, 4.216, 14.272], [-4.84, -0.778, 14.245], [-0.008, 4.207, 14.261], [-0.016, 9.221, 14.252], [-7.196, 1.714, 14.08], [-7.186, 6.735, 14.057], [-2.369, 1.729, 14.104], [-2.373, 6.732, 14.119], [-11.978, -3.31, 14.094], [-11.974, 1.753, 14.116], [-6.33, 3.179, 14.562], [-6.306, -1.826, 14.55], [-1.491, 3.181, 14.627], [-1.471, 8.171, 14.615], [-11.156, -1.819, 14.519], [-11.047, 3.189, 14.624], [-5.829, 0.725, 14.584], [-5.869, 5.7, 14.622], [-1.025, 0.699, 14.617], [-1.028, 5.684, 14.619], [-10.601, 5.691, 14.627], [-10.635, 0.72, 14.589], [-8.859, 4.132, 15.858], [-9.484, -0.923, 16.025], [-4.487, 4.087, 15.992], [-4.475, -0.862, 15.931], [-13.961, -0.896, 15.966], [-13.867, 4.157, 15.896], [-14.953, 1.668, 18.092], [-12.036, 6.712, 17.918], [-20.745, 1.676, 18.017], [-17.732, 6.684, 18.037], [-23.554, 6.669, 18.112], [-12.068, 11.673, 17.938], [-23.602, 1.665, 18.118], [-17.788, 1.667, 18.028], [-14.98, 6.688, 18.09], [-20.779, 6.714, 18.02], [-13.478, 9.247, 17.848], [-10.712, 4.234, 18.133], [-19.295, 9.25, 17.874], [-16.377, 4.218, 18.153], [-22.052, 4.246, 18.147], [-13.523, 4.2, 17.968], [-10.555, 9.202, 17.965], [-19.233, 4.206, 17.992], [-16.385, 9.196, 18.128], [-22.243, -0.803, 17.924], [-14.934, 5.052, 20.409], [-12.055, 10.069, 20.362], [-20.691, 5.07, 20.41], [-17.846, 0.076, 20.401], [-23.596, 0.05, 20.399], [-12.072, 5.072, 20.39], [-23.578, 5.055, 20.406], [-17.821, 5.056, 20.406], [-14.926, 10.07, 20.415], [-20.725, 0.056, 20.365], [-13.495, 2.536, 20.379], [-10.634, 7.549, 20.373], [-19.267, 2.535, 20.38], [-16.378, 7.533, 20.423], [-22.136, 7.556, 20.379], [-13.503, 7.586, 20.423], [-10.628, 2.549, 20.471], [-19.252, 7.587, 20.402], [-16.383, 2.544, 20.502], [-22.15, 2.557, 20.492], [-12.06, 3.385, 22.798], [-23.584, 3.385, 22.798], [-17.822, 3.385, 22.798], [-14.941, 8.387, 22.798], [-20.703, 8.387, 22.798], [-14.941, 3.385, 22.798], [-12.06, 8.387, 22.798], [-20.703, 3.385, 22.798], [-17.822, 8.387, 22.798], [-23.584, -1.617, 22.798], [-13.5, 5.886, 22.798], [-10.619, 10.888, 22.798], [-19.262, 5.886, 22.798], [-16.381, 0.884, 22.798], [-22.143, 0.884, 22.798], [-13.5, 10.888, 22.798], [-10.619, 5.886, 22.798], [-19.262, 0.884, 22.798], [-16.381, 5.886, 22.798], [-22.143, 5.886, 22.798], [-14.941, 1.718, 25.153], [-12.06, 6.72, 25.153], [-20.703, 1.718, 25.153], [-17.822, 6.72, 25.153], [-23.584, 6.72, 25.153], [-12.06, 11.722, 25.153], [-23.584, 1.718, 25.153], [-17.822, 1.718, 25.153], [-14.941, 6.72, 25.153], [-20.703, 6.72, 25.153], [-13.5, 9.221, 25.153], [-10.619, 4.219, 25.153], [-19.262, 9.221, 25.153], [-16.381, 4.219, 25.153], [-22.143, 4.219, 25.153], [-13.5, 4.219, 25.153], [-10.619, 9.221, 25.153], [-19.262, 4.219, 25.153], [-16.381, 9.221, 25.153], [-22.143, -0.783, 25.153]]}, "structure_relaxed_by_DFT": {"cell_angstrom": [[0.0, 10.004, 0.0], [-14.405, -5.002, 0.0], [0.0, 0.0, 30.653]], "elements": ["F", "F", "F", "F", "F", "F", "F", "F", "F", "F", "F", "F", "F", "F", "F", "F", "F", "F", "Al", "Al", "Al", "Al", "Al", "Al", "Al", "Al", "Al", "Al", "Al", "Al", "F", "F", "F", "F", "F", "F", "F", "F", "F", "F", "F", "F", "F", "F", "F", "F", "F", "F", "F", "F", "F", "F", "F", "F", "F", "F", "F", "F", "F", "F", "F", "F", "F", "F", "F", "F", "Al", "Al", "Al", "Al", "Al", "Al", "Al", "Al", "Al", "Al", "Al", "Al", "F", "F", "F", "F", "F", "F", "F", "F", "F", "F", "F", "F", "F", "F", "F", "F", "F", "F", "F", "F", "F", "F", "F", "F", "F", "F", "F", "F", "F", "F", "F", "F", "F", "F", "F", "F", "Al", "Al", "Al", "Al", "Al", "Al", "Al", "Al", "Al", "Al", "Al", "Al", "F", "F", "F", "F", "F", "F", "F", "F", "F", "F", "F", "F", "F", "F", "F", "F", "F", "F", "Al", "Al", "Al", "Al", "Al", "Al", "Al", "Al", "Al", "Al", "Al", "Al", "Al", "Al", "Al", "Sc", "Sc", "Sc", "Sc", "Sc", "Al", "Al", "Al", "Al", "Al", "Al", "Al", "Al", "Al", "Al", "Al", "Al", "Al", "Al", "Al", "Sc", "Sc", "Sc", "Sc", "Sc", "Al", "Al", "Al", "Al", "Al", "Al", "Al", "Al", "Al", "Al", "Al", "Al", "Al", "Al", "Al", "Sc", "Sc", "Sc", "Sc", "Sc", "Al", "Al", "Al", "Al", "Al", "Al", "Al", "Al", "Al", "Al", "Al", "Al", "Al", "Al", "Al", "Sc", "Sc", "Sc", "Sc", "Sc"], "positions_angstrom": [[-6.719, 2.199, 5.5], [-6.719, 7.201, 5.5], [-1.917, 2.199, 5.5], [-1.917, 7.201, 5.5], [-11.52, -2.803, 5.5], [-11.52, 2.199, 5.5], [-8.314, 0.629, 6.813], [-8.314, 5.631, 6.813], [-3.512, 0.629, 6.813], [-3.512, 5.631, 6.813], [-13.115, -4.374, 6.813], [-13.115, 0.629, 6.813], [-8.71, 3.173, 6.856], [-8.71, -1.829, 6.856], [-3.908, 3.173, 6.856], [-3.908, 8.175, 6.856], [-13.511, -1.829, 6.856], [-13.511, 3.173, 6.856], [-9.601, 4.584, 7.382], [-9.601, -0.418, 7.382], [-4.8, 4.584, 7.382], [-4.8, -0.418, 7.382], [-14.403, -0.418, 7.382], [-14.403, 4.584, 7.382], [-7.235, 2.1, 7.082], [-7.235, 7.102, 7.082], [-2.433, 2.1, 7.082], [-2.433, 7.102, 7.082], [-12.036, -2.903, 7.082], [-12.036, 2.1, 7.082], [-6.246, 3.596, 7.564], [-6.246, -1.407, 7.564], [-1.445, 3.596, 7.564], [-1.445, 8.598, 7.564], [-11.048, -1.407, 7.564], [-11.048, 3.596, 7.564], [-5.834, 0.99, 7.54], [-5.834, 5.992, 7.54], [-1.032, 0.99, 7.54], [-1.032, 5.992, 7.54], [-10.636, 5.992, 7.54], [-10.636, 0.99, 7.54], [-7.662, 2.004, 8.924], [-7.662, 7.006, 8.924], [-2.861, 2.004, 8.924], [-2.861, 7.006, 8.924], [-12.464, -2.998, 8.924], [-12.464, 2.004, 8.924], [-9.056, 4.514, 9.027], [-9.056, -0.488, 9.027], [-4.255, 4.514, 9.027], [-4.255, -0.488, 9.027], [-13.858, -0.488, 9.027], [-13.858, 4.514, 9.027], [-5.759, 2.928, 10.357], [-5.759, 7.931, 10.357], [-0.957, 2.928, 10.357], [-0.957, 7.931, 10.357], [-10.56, -2.074, 10.357], [-10.56, 2.928, 10.357], [-6.245, 0.427, 10.357], [-6.245, 5.43, 10.357], [-1.443, 0.427, 10.357], [-1.443, 5.43, 10.357], [-11.046, 5.43, 10.357], [-11.046, 0.427, 10.357], [-7.202, 1.911, 10.707], [-7.202, 6.913, 10.707], [-2.401, 1.911, 10.707], [-2.401, 6.913, 10.707], [-12.004, -3.091, 10.707], [-12.004, 1.911, 10.707], [-9.603, 4.412, 10.707], [-9.603, -0.59, 10.707], [-4.802, 4.412, 10.707], [-4.802, -0.59, 10.707], [0.0, 4.412, 10.707], [0.0, 9.414, 10.707], [-8.149, 3.391, 11.056], [-8.151, -1.61, 11.048], [-3.358, 3.389, 11.062], [-3.359, 8.392, 11.061], [-12.962, -1.608, 11.051], [-12.965, 3.392, 11.054], [-8.643, 0.903, 11.053], [-8.643, 5.902, 11.052], [-3.844, 0.899, 11.06], [-3.847, 5.899, 11.058], [-13.463, -4.101, 11.036], [-13.454, 0.9, 11.048], [-5.261, 4.304, 12.449], [-5.27, -0.683, 12.438], [-0.455, 4.319, 12.459], [-0.49, 9.316, 12.446], [-9.997, -0.68, 12.452], [-10.044, 4.301, 12.448], [-6.704, 1.783, 12.411], [-6.712, 6.837, 12.418], [-1.914, 1.822, 12.429], [-1.927, 6.804, 12.433], [-11.578, -3.213, 12.453], [-11.553, 1.818, 12.444], [-8.159, 0.249, 14.021], [-8.143, 5.281, 13.796], [-3.378, 0.274, 13.862], [-3.382, 5.257, 13.9], [-12.989, 5.258, 13.841], [-12.982, 0.273, 13.946], [-8.645, 2.683, 13.81], [-8.651, -2.281, 13.952], [-3.863, 2.717, 13.888], [-3.855, 7.72, 13.852], [-13.496, -2.291, 13.903], [-13.455, 2.716, 13.841], [-9.571, 4.224, 14.207], [-9.651, -0.783, 14.227], [-4.832, 4.221, 14.206], [-4.827, -0.776, 14.18], [-0.011, 4.217, 14.218], [-0.014, 9.221, 14.187], [-7.19, 1.727, 14.11], [-7.187, 6.736, 14.134], [-2.396, 1.729, 14.141], [-2.404, 6.729, 14.162], [-12.02, -3.296, 14.278], [-11.996, 1.753, 14.218], [-6.311, 3.211, 14.481], [-6.291, -1.789, 14.466], [-1.509, 3.21, 14.525], [-1.485, 8.193, 14.523], [-11.127, -1.762, 14.39], [-11.033, 3.224, 14.532], [-5.79, 0.735, 14.484], [-5.788, 5.719, 14.486], [-1.025, 0.699, 14.542], [-1.013, 5.7, 14.526], [-10.542, 5.702, 14.511], [-10.567, 0.742, 14.454], [-8.889, 4.091, 15.806], [-9.436, -0.91, 15.943], [-4.444, 4.107, 15.901], [-4.425, -0.864, 15.832], [-14.059, -0.889, 15.933], [-13.925, 4.095, 15.82], [-14.948, 1.672, 17.948], [-12.082, 6.73, 17.417], [-20.812, 1.72, 17.702], [-17.752, 6.697, 17.761], [-23.554, 6.666, 17.951], [-12.045, 11.712, 17.577], [-23.67, 1.663, 17.956], [-17.785, 1.7, 17.753], [-15.023, 6.664, 17.898], [-20.788, 6.723, 17.741], [-13.432, 9.301, 17.724], [-10.773, 4.332, 17.978], [-19.35, 9.312, 17.735], [-16.405, 4.264, 17.989], [-22.034, 4.301, 17.986], [-13.552, 4.218, 17.822], [-10.553, 9.218, 17.772], [-19.25, 4.227, 17.845], [-16.386, 9.215, 17.918], [-22.278, -0.78, 17.722], [-14.965, 5.082, 20.248], [-12.078, 10.086, 20.163], [-20.714, 5.097, 20.236], [-17.874, 0.09, 20.192], [-23.622, 0.067, 20.229], [-12.094, 5.088, 20.226], [-23.587, 5.082, 20.232], [-17.822, 5.094, 20.226], [-14.947, 10.073, 20.237], [-20.747, 0.078, 20.172], [-13.526, 2.53, 20.2], [-10.646, 7.557, 20.192], [-19.291, 2.518, 20.176], [-16.394, 7.537, 20.219], [-22.161, 7.553, 20.183], [-13.506, 7.588, 20.161], [-10.659, 2.569, 20.229], [-19.27, 7.59, 20.169], [-16.413, 2.562, 20.277], [-22.17, 2.573, 20.257], [-12.083, 3.406, 22.593], [-23.606, 3.406, 22.593], [-17.845, 3.406, 22.593], [-14.964, 8.408, 22.593], [-20.726, 8.408, 22.593], [-14.964, 3.406, 22.593], [-12.083, 8.408, 22.593], [-20.726, 3.406, 22.593], [-17.845, 8.408, 22.593], [-23.606, -1.596, 22.593], [-13.523, 5.907, 22.593], [-10.642, 10.909, 22.593], [-19.285, 5.907, 22.593], [-16.404, 0.905, 22.593], [-22.166, 0.905, 22.593], [-13.523, 10.909, 22.593], [-10.642, 5.907, 22.593], [-19.285, 0.905, 22.593], [-16.404, 5.907, 22.593], [-22.166, 5.907, 22.593], [-14.964, 1.738, 24.948], [-12.083, 6.741, 24.948], [-20.726, 1.738, 24.948], [-17.845, 6.741, 24.948], [-23.606, 6.741, 24.948], [-12.083, 11.743, 24.948], [-23.606, 1.738, 24.948], [-17.845, 1.738, 24.948], [-14.964, 6.741, 24.948], [-20.726, 6.741, 24.948], [-13.523, 9.242, 24.948], [-10.642, 4.24, 24.948], [-19.285, 9.242, 24.948], [-16.404, 4.24, 24.948], [-22.166, 4.24, 24.948], [-13.523, 4.24, 24.948], [-10.642, 9.242, 24.948], [-19.285, 4.24, 24.948], [-16.404, 9.242, 24.948], [-22.166, -0.763, 24.948]]}, "run_times": ["search of a film's placings with PET-MAD (224 atoms): 212 s on 16 vCPUs (Intel Xeon).", "r²SCAN+rVV10 relaxation of a slab, 5 runs (80 to 224 atoms): 53 to 880 s each on 16 vCPUs (AMD EPYC, Intel Xeon).", "r²SCAN+rVV10 levels of a slab (224 atoms): 124 s on 16 vCPUs (AMD EPYC)."]}